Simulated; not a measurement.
{"formula": "SiAsSe", "space_group": "Pnna", "property": "lattice thermal conductivity", "of": {"temperature_K": 600}, "method": {"name": "the phonons' Boltzmann equation with three-phonon, four-phonon and isotope scattering, and wave-like tunnelling between branches, on forces from r²SCAN+rVV10", "program": "The DFT code, phono3py 4.13 and FourPhonon 1.3, with our own scripts for the force constants", "known_error": "In our test of r²SCAN+rVV10 near 300 K on 14 crystals of layers or chains, and none of molecules, it was typically a factor of 1.4 from the measured value, and mostly too high."}, "notes": ["The crystal is taken as perfectly ordered, and any mixing of its elements on one kind of site, as in a solid solution, would usually lower the conductivity, and greatly if their masses differ widely.", "The conductivity is a mean over directions, for the perfect lattice as it is at 0 K, whether or not that survives to this temperature.", "The force constants were fitted to the forces in 58 randomly displaced supercells, with Born charges found by perturbation theory with r²SCAN.", "Across weak bonds the value is the least sure: in three layered crystals, other random supercells moved it by 11 to 24%, and the ratio of the best direction to the worst by up to 37%.", "The strongest bonds set the cubic forces' share, which says little of a loosely held atom.", "The carriers' medians are weighted by the heat that each mode carries, and that of the free path needn't be the product of the other two. These medians follow whichever modes still carry the heat, so more scattering can raise them.", "The carriers' speed along a direction is only its part that way, and the figures that name no direction are of the mean.", "Branches are counted from the lowest at each wavevector.", "The phonons' mesh has 275 wavevectors, and a listed mode's share of the heat is that of all its equivalent wavevectors together. The modes nearest Γ also stand for the longer waves that the mesh misses, so their shares, and those of the lowest frequencies, depend on the mesh. The four-phonon rates are sampled at random, so the lifetime and share of a mode that is scattered mostly that way can be far off.", "Tunnelling between branches is in the conductivity, and is left out of the shares of the heat and of the medians.", "Wavevectors q are in the reciprocal axes of the conventional cell.", "The remaining notes are on the crystal's structure and ground state.", "The gap in r²SCAN+rVV10 is typically 20 to 30% too narrow, by our tests."], "structure": {"cell": {"a": 4.948, "b": 9.898, "c": 12.035}, "sites": [["Si", "4c", 0.25, 0, 0.2348], ["Si", "4d", 0.702, 0.25, 0.25], ["As", "8e", 0.0729, 0.5889, 0.8642], ["Se", "8e", 0.0638, 0.6531, 0.3846]], "relaxed_in": "r²SCAN+rVV10", "starting_structure": "a guess, made by putting other elements into another crystal's structure, and relaxing or resizing it with learned potentials"}, "values": {"conductivity_W_per_m_K": 2.9, "conductivity_by_axis_W_per_m_K": {"a": 3.9, "b": 4.1, "c": 0.56}, "isotopically_pure_conductivity_W_per_m_K": 2.9, "conductivity_in_100_nm_grains_W_per_m_K": 2.0, "conductivity_by_axis_within_one_100_nm_grain_W_per_m_K": {"a": 2.8, "b": 2.9, "c": 0.37}, "frequency_below_which_heat_is_carried_in_100_nm_grains_cm-1": {"50%": 50, "90%": 134}, "percent_of_heat_by_the_lowest_three_branches_in_100_nm_grains": 37, "lattice_thermal_diffusivity_mm2_per_s": 1.8, "isochoric_heat_capacity_MJ_per_m3_K": 1.63, "heat_carriers": {"median_free_path_nm": 32, "median_speed_km_per_s": 2.1, "median_lifetime_ps": 14, "percent_of_heat_capacity_that_carries_half_the_heat": 1.2}, "heat_carriers_along_the_best_direction": {"median_speed_km_per_s": 2.1, "median_lifetime_ps": 14, "percent_of_heat_capacity_that_carries_half_the_heat": 0.69}, "heat_carriers_along_the_worst_direction": {"median_speed_km_per_s": 1.3, "median_lifetime_ps": 27, "percent_of_heat_capacity_that_carries_half_the_heat": 0.14}, "frequency_below_which_heat_is_carried_cm-1": {"50%": 40, "90%": 123}, "percent_of_heat_by_frequency_cm-1": {"0 to 20": 8, "20 to 40": 42, "40 to 60": 25, "60 to 80": 6, "80 to 100": 5, "100 to 120": 3, "120 to 140": 5, "140 to 160": 2, "over 160": 3}, "percent_of_heat_by_branch": {"1": 10, "2": 20, "3": 21, "4": 4, "5": 6, "6": 6, "7 to 72": 34}, "modes_that_carry_the_most_heat": [{"branch": 3, "at": "q = (0, 1/5, 1/5)", "equivalent_wavevectors": 4, "frequency_cm-1": 31, "speed_km_per_s": 3.8, "lifetime_ps": 39, "percent_of_heat": 3.6}, {"branch": 3, "at": "q = (1/11, 0, 0)", "equivalent_wavevectors": 2, "frequency_cm-1": 26, "speed_km_per_s": 4.2, "lifetime_ps": 53, "percent_of_heat": 3.2}, {"branch": 3, "at": "q = (0, 1/5, 0)", "equivalent_wavevectors": 2, "frequency_cm-1": 29, "speed_km_per_s": 4.1, "lifetime_ps": 48, "percent_of_heat": 3.2}, {"branch": 3, "at": "q = (1/11, 0, 1/5)", "equivalent_wavevectors": 4, "frequency_cm-1": 29, "speed_km_per_s": 3.7, "lifetime_ps": 34, "percent_of_heat": 2.7}, {"branch": 2, "at": "q = (1/11, 0, 1/5)", "equivalent_wavevectors": 4, "frequency_cm-1": 24, "speed_km_per_s": 3.3, "lifetime_ps": 34, "percent_of_heat": 2.2}, {"branch": 2, "at": "q = (1/11, 1/5, 0)", "equivalent_wavevectors": 4, "frequency_cm-1": 18, "speed_km_per_s": 2.1, "lifetime_ps": 77, "percent_of_heat": 2.1}, {"branch": 2, "at": "q = (1/11, 0, 0)", "equivalent_wavevectors": 2, "frequency_cm-1": 22, "speed_km_per_s": 3.5, "lifetime_ps": 49, "percent_of_heat": 2.1}, {"branch": 2, "at": "q = (2/11, 1/5, 1/5)", "equivalent_wavevectors": 8, "frequency_cm-1": 34, "speed_km_per_s": 3.0, "lifetime_ps": 24, "percent_of_heat": 1.9}], "heat_capacity_weighted_anharmonic_linewidth_percent_of_frequency": 1.9, "cubic_forces_at_classical_thermal_displacements_percent_of_harmonic": 21, "four_phonon_percent_of_heat_carrying_phonons_scattering": 16, "tunnelling_percent_of_conductivity": 6}, "ground_state": {"method": "r²SCAN+rVV10", "program": "dft", "energy_above_hull_meV_per_atom": 0, "magnetic_order": "none"}, "notes_on_the_results": {"notes": ["The conductivity would be 21% higher without four-phonon scattering, and 2% lower in the relaxation-time approximation.", "Our own correction for the longest sound waves, which phono3py's mesh samples poorly, gives 11% of the conductivity.", "The grains' walls are taken to scatter every phonon. The conductivity in grains includes 0.16 W/(m K) of tunnelling, which was calculated again with the walls' scattering added to the modes' widths. The values by axis within one grain include tunnelling.", "Tunnelling isn't calculated again for the mean values without four-phonon scattering and with one isotope of each element, but is held at 0.16 W/(m K).", "By the fitted force constants, the lowest optical mode at Γ is 27 cm⁻¹, moving the atoms mostly along b, with 52% of its kinetic energy on Se, 32% on As and 15% on Si; and the lowest mode of the waves that double the cell, at q = (0, 0, 1/2), is 17 cm⁻¹, with 44% of its kinetic energy on Se, 41% on As and 16% on Si. Under 40 cm⁻¹ the fit can be off by tens of cm⁻¹, and can hide a weak instability. A mode can be low because its atoms are heavy, so these shares needn't show which atom is held most loosely.", "A separate calculation of its harmonic spectrum, by frozen waves, found no imaginary mode at its own wavevectors."]}, "run_times": {"this_property": ["Drawing of randomly displaced supercells: 2 s on 4 vCPUs (Intel Xeon).", "r²SCAN+rVV10 single point, 62 runs: from 18 s (72 atoms, 4 k-points) to 90 s (120 atoms, 6 k-points) on 16 vCPUs (AMD EPYC), summing to 40 min.", "r²SCAN DFPT permittivity and Born charges with their ground state (24 atoms, 36 k-points, further k-points of its own for the field's response): 1.8 min on 16 vCPUs (AMD EPYC).", "phono3py and FourPhonon, phonon Boltzmann transport with three-phonon scattering and randomly sampled four-phonon processes, after a fit of force constants to given forces (24 atoms, 275 three-phonon q-points): 4.4 min on 16 vCPUs (AMD EPYC).", "Together these used 12 vCPU-hours."]}}